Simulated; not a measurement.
{"formula": "HfNb2Te2", "space_group": "I4/mmm", "property": "electric field gradients and quadrupole couplings", "method": {"name": "r²SCAN+rVV10", "program": "dft", "known_error": "In our tests on 74 crystals, 83 quadrupole couplings of various elements lay typically 10% from the measured ones, and within 25% four times in five, though small ones can be far off."}, "notes": ["The gradients are for atoms at rest. Vzz is the tensor's principal value of largest size. A coupling is the size of eQVzz/h, for the isotope's tabulated quadrupole moment Q (Stone, IAEA, INDC(NDS)-0833, 2021).", "Spin–orbit coupling is left out, which can move the gradients at and beside Hf and Te. In our tests it moved some heavy elements' by next to nothing, and Bi's in Bi₂Se₃ by over half."], "caution": "Some of these results are doubtful; see the notes after them.", "structure": {"cell": {"a": 3.54, "c": 18.328}, "sites": [["Hf", "2a", 0, 0, 0], ["Nb", "4e", 0, 0, 0.4104], ["Te", "4e", 0, 0, 0.1647]], "relaxed_in": "r²SCAN+rVV10", "starting_structure": "a calculated one from the Open Quantum Materials Database"}, "values": {"sites": {"Hf": {"Vzz_1e21_V_per_m2": 22.1, "asymmetry": 0.0, "isotope": "177Hf", "quadrupole_coupling_size_MHz": 1801, "highest_NQR_line_MHz": 386}, "Nb": {"Vzz_1e21_V_per_m2": 1.08, "asymmetry": 0.0, "Vzz_axis": "along c", "isotope": "93Nb", "quadrupole_coupling_size_MHz": 8.36, "highest_NQR_line_MHz": 1.39}, "Te": {"Vzz_1e21_V_per_m2": 1.7, "asymmetry": 0.0}}}, "ground_state": {"method": "r²SCAN+rVV10", "program": "dft", "energy_above_hull_meV_per_atom": 131, "magnetic_order": "none"}, "notes_on_the_results": {"notes": ["By Löwdin's projections, Nb's d orbitals hold 4.42 electrons, and dxy + dx²−y² − (dxz + dyz)/2 − dz² is −0.07, with z along the axis of Vzz. These counts move charge from anions to cations, so they compare only between sites with like neighbours, and to about 0.03 electron. A positive imbalance makes Vzz more positive, but uneven p orbitals, which aren't counted, often outweigh it.", "At Hf and Te, a coarser mesh of k-points may change the gradient by up to a quarter, or by 0.04 × 10²¹ V/m² where it is small."]}, "run_times": {"this_property": ["r²SCAN+rVV10 single point with electric field gradients (5 atoms, 3,456 k-points): 17 s on 16 vCPUs (AMD EPYC).", "r²SCAN+rVV10 single point with electric field gradients (5 atoms, 1,600 k-points): 17 s on 4 vCPUs (AMD EPYC).", "r²SCAN+rVV10 single point (5 atoms, 800 k-points): 19 s on 4 vCPUs (Intel Xeon).", "Together these used 6.9 vCPU-minutes."]}}